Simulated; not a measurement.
{"formula": "Sr2SnGe2", "space_group": "P4/mbm", "property": "Mössbauer parameters", "of": {"nucleus": "119Sn"}, "method": {"name": "r²SCAN", "program": "dft", "known_error": "In our tests its isomer shifts missed 27 measured ones by 0.12 mm/s on average, and its splittings were typically a quarter off, and too large for tin(II)."}, "notes": ["The parameters are for atoms at rest. Velocities are for the γ ray of 23.87 keV. The splitting has the sign of eQVzz, for the excited level's tabulated quadrupole moment Q of −132 mb (Stone, IAEA, INDC(NDS)-0833, 2021).", "The isomer shift is against CaSnO₃ or SnO₂, from the density at the nucleus by a straight line that is fitted to the measured shifts of 27 sites. How well it ranks similar crystals hasn't been tested.", "Spin–orbit coupling is left out, which can move the gradients at and beside Sn. In our tests it moved some heavy elements' by next to nothing, and Bi's in Bi₂Se₃ by over half."], "caution": "The crystal's structure or ground state is in some doubt; see the notes after the results.", "values": {"sites": {"Sn": {"isomer_shift_mm_per_s": 2.42, "quadrupole_splitting_mm_per_s": 1.79, "Vzz_1e21_V_per_m2": -21.6, "asymmetry": 0, "Vzz_axis": "along c"}}}, "structure": {"cell": {"a": 7.664, "c": 4.727}, "sites": [["Sr", "4g", 0.1797, 0.6797, 0], ["Sn", "2b", 0, 0, 0.5], ["Ge", "4h", 0.3845, 0.8845, 0.5]], "relaxed_in": "r²SCAN", "starting_structure": "a calculated one from the Alexandria database"}, "ground_state": {"method": "r²SCAN", "program": "dft", "energy_above_hull_meV_per_atom": 50, "magnetic_order": "none"}, "notes_on_the_results": {"notes": ["By Löwdin's projections, Sn's valence shell holds 1.45 s and 2.50 p electrons, of which the p orbital along the axis of Vzz holds 1.06 electrons, and the two across it 0.72 each on average. These counts move charge from anions to cations, so they compare only between sites with like neighbours, and to about 0.03 electron. In our tests such counts followed large changes of a gradient, but not always those of about 10%. In a few test crystals an s electron was worth about +3.6 mm/s of shift, and a p electron −0.4.", "The remaining notes are on the crystal's structure and ground state.", "Another structure of this formula, one built by analogy with a form of Sr₂PbGe₂, in space group Cmmm, lies 14 meV per atom below the crystal."]}, "run_times": {"this_property": ["r²SCAN single point with electric field gradients (10 atoms, 1,408 k-points): 20 s on 16 vCPUs (AMD EPYC).", "r²SCAN single point with electric field gradients (10 atoms, 648 k-points): 29 s on 4 vCPUs (AMD EPYC).", "r²SCAN single point (10 atoms, 350 k-points): 29 s on 4 vCPUs (AMD EPYC).", "Together these used 9.2 vCPU-minutes."]}}